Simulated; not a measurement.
{"material": "amorphous La₂O₃", "defect": "interstitial Co", "method": "These results are calculated by density functional theory, in the hybrid HSE06 unless a key names another functional. The film is modelled by 6 periodic cells, with no surface, which were chosen from 9 for a low energy and a wide gap. First the learned potential PET-MAD-S 1.6 quenched them from the melt at about 400 K/ps, with springs to keep hot anions from pairing. r²SCAN then aged each by keeping whichever of over 100 local disturbances lowered it, and r²SCAN+rVV10 relaxed it to zero stress. Plain r²SCAN then relaxed its atoms once more. Each site is a random hollow of a cell. The film only relaxes about the defect, and isn't melted or annealed with it, so an impurity that was there during growth may be bonded otherwise. The search can move the defect by a bond or more, and to another place at each charge. Our plane-wave PAW DFT code relaxed each charge at fixed volume and spin, first in r²SCAN (500 eV) from distorted starts and from the neighbouring charges' structures, and then in HSE06 (450 eV) from the best of those, and at some sites also from the bond that two holes make in the cell with nothing added, at Γ. Spin–orbit coupling and zero-point motion are left out. Charged cells have Kumagai and Oba's correction, and vertical levels that of Gake et al., both in our own code, with the film's dielectric constants from perturbation theory in r²SCAN, at Γ in one to three of its cells. A carrier that is trapped away from the defect gets a point charge of its own, even in a neutral cell. Where such a neutral has one pair and no spin, the defect's point charge is shifted by the dipole of the ions' moves. With a distant carrier the correction is rough, and can be off by more than the error stated below.", "known_error": "In our tests, mostly on vacancies, H and main-group guests in oxides and nitrides, a site's thermodynamic level in HSE06 moved by 0.05 eV in VASP at the same structures (root mean square), by 0.2 in a cell four times as large, and by 0.2 with 60% more starts, which moved a mean of six sites by 0.1. Most hardly moved, and a few by 1 eV or more. Those starts moved HSE06's vertical levels by 0.4 eV, and formation energies in both HSE06 and r²SCAN by 0.2, apart from two sites in Si₃N₄. Where we compared them, HSE06's gaps of such cells lay from about 1.5 eV under measured ones (SiO₂ and AlN) to about 1 over (Nb₂O₅), so whether a level near an edge is in a real film's gap isn't settled.", "check_against_measurements": "In HSE06, eleven vertical levels in amorphous oxides were 0.9 eV from measured absorption, photoemission and detrapping energies (root mean square), which misses our bar of 0.6, though an absorption also has the attraction that these leave out. The error in a change was 1.2 eV, against 2.1 for predicting none. HSE06's thermodynamic levels in two silicate glasses failed against redox potentials in melts: under 80% of pairs were in order, and changes were worse than predicting none. A melt compensates each charge and these cells don't, and the errors follow the defect's charge, by about 1 eV for each unit.", "definitions": "A level is the Fermi level at which two relaxed charges are equal in energy, whatever barrier lies between them. A vertical level keeps the atoms of its first charge, and has no attraction between electron and hole. Each method's edges are its own highest filled and lowest empty levels of the same cell with nothing added. They can be tail states, and they and the film's own traps can lie on the miscoordinated atoms that a fast quench leaves. U is the level at which a charge gains an electron less that at which it loses one. It is given only at sites where every carrier is on or beside the defect, and the spin on the Co changes in both steps with no bond between anions made or broken, so its mean needn't be the difference of the mean levels. A carrier counts as spread if under about half of it lies in a sphere of 15 atoms' volume. So small a cell can't hold a shallow, hydrogen-like state. A state with no unpaired electron is spin-restricted. Each method has its own state of each charge, which is the lowest that it found before any correction, except that one with a spread carrier has to be 0.7 eV lower to count, and one with a carrier trapped elsewhere 0.5 eV. Charges that weren't tried can be lower, as the film itself can trap further carriers. A bond is any contact within 0.45 Å of the covalent radii's sum that no third atom bridges at over 80°. But two cations, or two anions, that have two N or O neighbours in common count as bonded only if they share a filled orbital near the gap. Formation energies have the Fermi level at the method's own valence edge, and exchange atoms with fcc Co. They leave out what the glass itself gained, where undoing the defect shows a gain. If the Co held all the change, its formal valence would be the charge. An atom's spin or share is that in its Voronoi cell. Where a state lists contacts between the film's cations, two that have an N or O neighbour in common appear only if they share a filled orbital near the gap. A real bond can be missing from that list.", "charges_tried": ["+4", "+3", "+2", "+1", "0"], "site": "2 of 6", "place_angstrom": [2.11, 1.42, 4.02], "the_host_cells_atoms_by_number_of_bonds_in_r2scan": {"La": {"5": 3, "6": 22, "7": 17}, "O": {"3": 2, "4": 45, "5": 16}}, "structure_before_relaxing_made_from_the_r2scan_host": {"lattice_angstrom": [[12.335, 0.01, 0.877], [-0.002, 11.913, -0.196], [0.878, -0.191, 12.396]], "positions_angstrom": {"La1": [11.72, 5.11, 2.46], "La2": [-0.55, 11.29, 6.89], "La3": [0.9, 1.71, 1.1], "La4": [11.91, 8.24, 10.0], "La5": [2.47, 1.95, 6.88], "La6": [9.35, 4.81, 5.57], "La7": [5.28, 7.83, 4.28], "La8": [2.35, 6.82, 10.93], "La9": [1.89, 8.21, 2.51], "La10": [5.73, 7.85, 12.79], "La11": [8.53, 6.84, 8.87], "La12": [2.26, 8.27, 6.53], "La13": [7.99, 1.18, 5.45], "La14": [11.58, 1.24, 11.37], "La15": [8.39, 9.95, 6.96], "La16": [6.01, 4.24, 5.28], "La17": [12.45, 4.73, 8.74], "La18": [10.78, 10.87, 4.15], "La19": [6.68, 4.96, 1.93], "La20": [8.9, 7.6, 3.57], "La21": [12.09, 2.6, 5.4], "La22": [7.6, 1.67, 12.26], "La23": [9.28, 2.29, 2.24], "La24": [8.81, 10.61, 10.52], "La25": [4.78, 1.64, 3.23], "La26": [5.71, 0.94, 9.25], "La27": [4.99, 11.0, 5.89], "La28": [4.18, 5.23, 8.03], "La29": [11.47, 10.15, 0.89], "La30": [1.86, 11.37, 3.78], "La31": [7.36, 10.86, 2.18], "La32": [6.46, 4.61, 10.71], "La33": [4.02, 11.33, 0.02], "La34": [5.31, 8.68, 8.92], "La35": [8.42, 8.11, 0.33], "La36": [2.36, 10.85, 9.66], "La37": [3.16, 4.82, 1.18], "La38": [2.68, 2.66, 10.33], "La39": [10.42, 4.86, 11.69], "La40": [9.26, 2.66, 8.71], "La41": [11.43, 7.8, 6.16], "La42": [2.6, 4.99, 4.57], "O43": [13.7, 0.99, 9.83], "O44": [10.68, 9.62, 11.58], "O45": [9.04, 0.3, 3.48], "O46": [5.75, 0.48, 1.49], "O47": [4.12, 3.51, 6.28], "O48": [9.9, 0.02, 6.37], "O49": [3.83, 12.54, 10.68], "O50": [4.22, 10.81, 8.15], "O51": [10.41, 9.34, 8.23], "O52": [6.82, 8.51, 2.63], "O53": [7.16, 2.91, 3.63], "O54": [9.44, 6.22, 1.58], "O55": [1.07, 9.84, 7.94], "O56": [4.53, 5.93, 11.65], "O57": [6.68, -0.18, 10.95], "O58": [13.6, 3.72, 6.82], "O59": [6.92, 11.98, 7.09], "O60": [12.28, 0.83, 3.84], "O61": [8.77, 4.7, 9.81], "O62": [4.46, 9.42, 14.0], "O63": [2.85, 0.79, 2.04], "O64": [1.49, 7.08, 4.57], "O65": [8.97, 3.46, 13.06], "O66": [13.6, 8.9, 11.7], "O67": [9.36, 6.72, 6.78], "O68": [0.82, 0.82, 5.74], "O69": [2.44, 3.52, 12.39], "O70": [7.61, 9.08, 9.07], "O71": [3.99, 6.8, 2.36], "O72": [4.2, 6.32, 5.82], "O73": [7.81, 3.28, 6.62], "O74": [9.55, 9.46, 2.18], "O75": [2.21, 4.11, 8.59], "O76": [9.97, 7.04, 10.69], "O77": [10.15, 0.45, 9.63], "O78": [0.04, 12.14, -0.8], "O79": [4.74, 3.26, 9.47], "O80": [6.17, 6.3, 8.95], "O81": [8.75, 0.69, 0.34], "O82": [6.63, 6.41, 0.06], "O83": [4.5, 4.07, 3.35], "O84": [7.11, 6.02, 4.21], "O85": [11.06, 3.02, 0.91], "O86": [7.36, 2.37, 10.06], "O87": [0.24, 6.95, 7.19], "O88": [5.2, 3.7, 0.49], "O89": [6.73, 9.67, 0.01], "O90": [1.15, 6.62, 0.94], "O91": [3.41, 9.48, 4.81], "O92": [10.41, 3.51, 3.92], "O93": [3.61, 9.33, -1.38], "O94": [6.29, -0.03, 4.3], "O95": [11.18, 3.22, 10.17], "O96": [3.25, 7.37, 8.6], "O97": [12.62, 5.98, 11.01], "O98": [12.51, -1.95, 6.03], "O99": [9.59, 9.13, 5.15], "O100": [1.11, 3.88, 2.87], "O101": [6.24, 9.04, 6.2], "O102": [10.73, 3.74, 7.1], "O103": [12.7, 9.93, 2.89], "O104": [10.87, 6.38, 4.28], "O105": [3.54, 0.73, 5.07], "Co106": [2.11, 1.42, 4.02]}}, "gap_in_hse06_ev": 4.82, "gap_in_r2scan_ev": 3.8, "levels": [{"charges": "+4/+3", "above_valence_edge_in_hse06_ev": 0.32, "below_conduction_edge_in_hse06_ev": 4.51, "above_valence_edge_in_r2scan_ev": 0.14}, {"charges": "+3/+2", "above_valence_edge_in_hse06_ev": 1.41, "below_conduction_edge_in_hse06_ev": 3.42, "above_valence_edge_in_r2scan_ev": 0.9}, {"charges": "+2/+1", "above_valence_edge_in_hse06_ev": 3.1, "below_conduction_edge_in_hse06_ev": 1.73, "above_valence_edge_in_r2scan_ev": 2.15}, {"charges": "+1/0", "above_valence_edge_in_hse06_ev": 3.73, "below_conduction_edge_in_hse06_ev": 1.09, "above_valence_edge_in_r2scan_ev": 2.67}], "vertical_levels": [{"from_charge": "+4", "to_charge": "+3", "above_valence_edge_in_hse06_ev": 1.41, "below_conduction_edge_in_hse06_ev": 3.41}, {"from_charge": "+3", "to_charge": "+2", "above_valence_edge_in_hse06_ev": 2.63, "below_conduction_edge_in_hse06_ev": 2.19}, {"from_charge": "+2", "to_charge": "+3", "above_valence_edge_in_hse06_ev": -0.02, "below_conduction_edge_in_hse06_ev": 4.85, "notes_on_hse06": ["Here it lies within the valence band."]}, {"from_charge": "+2", "to_charge": "+1", "above_valence_edge_in_hse06_ev": 4.42, "below_conduction_edge_in_hse06_ev": 0.41}, {"from_charge": "+1", "to_charge": "+2", "above_valence_edge_in_hse06_ev": 1.4, "below_conduction_edge_in_hse06_ev": 3.43}, {"from_charge": "0", "to_charge": "+1", "above_valence_edge_in_hse06_ev": 2.63, "below_conduction_edge_in_hse06_ev": 2.19}], "u_by_charge_in_hse06_ev": {"+3": 1.09, "+2": 1.69, "+1": 0.63}, "states_in_hse06": [{"charge": "+4", "unpaired_electrons": 5, "carriers": "on or beside the defect", "lowest_of_the_charges_tried_at_fermi_levels": "below 0.32 eV", "formation_energy_in_r2scan_ev": -3.07, "correction_included_in_hse06_ev": 1.46, "bonds_of_the_added_Co": "O at 1.77, O at 1.77, O at 1.77, O at 1.78 Å", "atoms_with_most_spin": [{"atom": "Co106", "spin": 3.2}, {"atom": "O69", "spin": 0.47, "from_the_added_atom_angstrom": 1.8, "bonds": "Co at 1.77, La at 2.42, La at 2.61, La at 2.65 Å"}, {"atom": "O83", "spin": 0.44, "from_the_added_atom_angstrom": 1.8, "bonds": "Co at 1.78, La at 2.44, La at 2.47, La at 2.56 Å"}, {"atom": "O100", "spin": 0.42, "from_the_added_atom_angstrom": 1.8, "bonds": "Co at 1.77, La at 2.50, La at 2.56, La at 2.64 Å"}], "other_minima": [{"uncorrected_energy_over_this_in_hse06_ev": -0.29, "unpaired_electrons": 3, "carriers": "some trapped elsewhere in the film"}, {"uncorrected_energy_over_this_in_hse06_ev": 0.13, "unpaired_electrons": 3}, {"uncorrected_energy_over_this_in_hse06_ev": 0.42, "unpaired_electrons": 3}, {"uncorrected_energy_over_this_in_hse06_ev": 0.48, "unpaired_electrons": 1}], "unpaired_electrons_tried_in_either_method": [1, 3, 5], "starts": {"HSE06": 5, "r²SCAN": 34}, "largest_force_ev_per_angstrom": 0.015, "relaxed_positions_of_atoms_that_moved_over_0.15_angstrom": {"La1": [11.47, 5.33, 2.55], "La3": [0.79, 0.78, 0.78], "La4": [11.79, 8.21, 9.86], "La8": [2.14, 6.5, 10.67], "La10": [5.97, 8.06, 13.2], "La12": [2.33, 8.16, 6.65], "La14": [11.62, 1.07, 11.15], "La16": [6.11, 4.44, 5.6], "La18": [10.85, 10.98, 3.99], "La19": [7.12, 4.95, 2.0], "La20": [8.72, 7.82, 3.83], "La21": [11.92, 2.36, 5.51], "La23": [9.8, 2.07, 2.1], "La25": [4.88, 1.64, 3.51], "La26": [5.81, 0.81, 9.2], "La27": [5.2, 10.92, 6.01], "La28": [4.15, 5.11, 8.18], "La29": [11.48, 9.63, 0.76], "La30": [2.11, 11.16, 4.03], "La32": [6.65, 4.65, 10.73], "La34": [5.33, 8.57, 9.22], "La37": [3.43, 5.06, 0.88], "La38": [2.72, 2.66, 10.49], "La39": [10.34, 4.86, 11.51], "La42": [2.48, 5.08, 4.74], "O44": [10.63, 9.48, 11.55], "O46": [5.63, 0.57, 1.6], "O47": [4.08, 3.6, 5.99], "O48": [10.23, 0.5, 6.17], "O49": [3.5, 12.35, 11.14], "O50": [4.44, 10.65, 8.34], "O51": [10.53, 9.26, 8.06], "O53": [6.7, 3.09, 3.87], "O56": [4.15, 4.9, 10.95], "O59": [7.13, 12.05, 7.12], "O60": [11.72, 1.16, 3.42], "O62": [4.44, 9.57, 14.32], "O63": [2.44, 1.19, 2.68], "O64": [1.51, 7.22, 4.46], "O65": [9.28, 3.35, 13.14], "O66": [13.62, 8.66, 11.41], "O67": [9.27, 6.88, 6.6], "O68": [0.93, 0.75, 5.66], "O69": [2.85, 2.96, 13.07], "O75": [2.14, 4.39, 8.95], "O76": [9.82, 7.04, 10.62], "O77": [10.1, 0.32, 9.46], "O78": [-0.23, 11.55, -1.12], "O79": [4.27, 2.5, 8.84], "O83": [3.55, 3.76, 2.98], "O85": [11.61, 2.41, 0.63], "O86": [7.25, 2.44, 10.13], "O88": [5.44, 3.88, 0.6], "O89": [6.78, 9.77, 0.11], "O91": [3.54, 9.47, 5.09], "O92": [10.22, 3.7, 3.78], "O93": [3.88, 9.13, -1.06], "O96": [3.35, 7.28, 8.67], "O97": [12.35, 5.94, 10.98], "O98": [12.54, -1.91, 5.82], "O99": [9.7, 9.36, 5.18], "O100": [0.83, 3.93, 3.15], "O101": [6.62, 9.05, 5.77], "O103": [12.82, 10.37, 2.58], "O104": [10.83, 6.57, 4.22], "O105": [3.71, 0.58, 5.34], "Co106": [2.09, 2.92, 2.42]}}, {"charge": "+3", "unpaired_electrons": 4, "carriers": "on or beside the defect", "lowest_of_the_charges_tried_at_fermi_levels": "above 0.32 eV and below 1.41 eV", "formation_energy_in_r2scan_ev": -2.94, "correction_included_in_hse06_ev": 0.91, "bonds_of_the_added_Co": "O at 1.80, O at 1.84, O at 1.88, O at 1.89 Å", "atoms_with_most_spin": [{"atom": "Co106", "spin": 3.02}, {"atom": "O100", "spin": 0.28, "from_the_added_atom_angstrom": 1.8, "bonds": "Co at 1.80, La at 2.52, La at 2.52, La at 2.53 Å"}, {"atom": "O63", "spin": 0.22, "from_the_added_atom_angstrom": 1.8, "bonds": "Co at 1.84, La at 2.47, La at 2.52, La at 2.53 Å"}, {"atom": "O83", "spin": 0.21, "from_the_added_atom_angstrom": 1.9, "bonds": "Co at 1.88, La at 2.39, La at 2.45, La at 2.48 Å"}], "unpaired_electrons_tried_in_either_method": [0, 2, 4], "starts": {"HSE06": 1, "r²SCAN": 22}, "largest_force_ev_per_angstrom": 0.022, "relaxed_positions_of_atoms_that_moved_over_0.15_angstrom": {"La1": [11.52, 5.31, 2.58], "La2": [-0.52, 11.31, 6.73], "La3": [0.81, 0.85, 0.74], "La4": [11.8, 8.22, 9.85], "La8": [2.14, 6.5, 10.68], "La10": [5.97, 8.01, 13.15], "La14": [11.6, 1.08, 11.14], "La16": [6.06, 4.41, 5.54], "La18": [10.87, 10.99, 3.99], "La19": [7.11, 4.96, 1.98], "La20": [8.73, 7.82, 3.81], "La21": [11.89, 2.42, 5.49], "La23": [9.79, 2.08, 2.09], "La25": [4.86, 1.64, 3.43], "La26": [5.77, 0.8, 9.2], "La27": [5.19, 10.94, 5.97], "La28": [4.14, 5.12, 8.18], "La29": [11.5, 9.66, 0.75], "La30": [2.1, 11.21, 3.98], "La32": [6.6, 4.65, 10.75], "La34": [5.31, 8.58, 9.2], "La37": [3.36, 4.92, 0.96], "La38": [2.73, 2.69, 10.52], "La39": [10.33, 4.86, 11.5], "La42": [2.46, 5.07, 4.73], "O47": [4.03, 3.67, 6.13], "O48": [10.22, 0.51, 6.15], "O49": [3.52, 12.33, 11.07], "O50": [4.42, 10.65, 8.3], "O51": [10.53, 9.3, 8.05], "O53": [6.72, 3.07, 3.84], "O55": [1.06, 9.84, 7.78], "O56": [4.13, 4.89, 10.99], "O59": [7.11, 12.06, 7.09], "O60": [11.76, 1.18, 3.41], "O62": [4.49, 9.53, 14.28], "O63": [2.56, 1.09, 2.54], "O64": [1.5, 7.24, 4.45], "O65": [9.27, 3.35, 13.13], "O66": [13.63, 8.67, 11.41], "O67": [9.26, 6.91, 6.62], "O68": [0.92, 0.77, 5.62], "O69": [2.81, 2.91, 13.02], "O75": [2.12, 4.4, 8.96], "O76": [9.83, 7.05, 10.59], "O77": [10.07, 0.33, 9.44], "O78": [-0.22, 11.57, -1.14], "O79": [4.26, 2.5, 8.86], "O83": [3.58, 3.73, 3.09], "O85": [11.55, 2.43, 0.61], "O86": [7.23, 2.43, 10.11], "O88": [5.44, 3.86, 0.6], "O90": [1.1, 6.62, 0.79], "O91": [3.54, 9.49, 5.05], "O92": [10.2, 3.68, 3.81], "O93": [3.88, 9.14, -1.08], "O95": [11.07, 3.15, 10.09], "O97": [12.35, 5.95, 10.98], "O98": [12.53, -1.89, 5.82], "O99": [9.7, 9.37, 5.16], "O100": [0.82, 4.01, 3.13], "O101": [6.63, 9.07, 5.72], "O103": [12.84, 10.36, 2.58], "O104": [10.82, 6.57, 4.23], "O105": [3.72, 0.62, 5.31], "Co106": [2.03, 2.85, 2.49]}}, {"charge": "+2", "unpaired_electrons": 3, "carriers": "on or beside the defect", "lowest_of_the_charges_tried_at_fermi_levels": "above 1.41 eV and below 3.10 eV", "formation_energy_in_r2scan_ev": -2.04, "correction_included_in_hse06_ev": 0.43, "bonds_of_the_added_Co": "O at 1.98, O at 1.99, O at 2.02, O at 2.04 Å", "atoms_with_most_spin": [{"atom": "Co106", "spin": 2.65}], "other_minima": [{"uncorrected_energy_over_this_in_hse06_ev": 0.52, "unpaired_electrons": 3}], "unpaired_electrons_tried_in_either_method": [1, 3], "starts": {"HSE06": 3, "r²SCAN": 20}, "largest_force_ev_per_angstrom": 0.044, "relaxed_positions_of_atoms_that_moved_over_0.15_angstrom": {"La1": [11.51, 5.19, 2.52], "La3": [0.73, 1.73, 1.01], "La5": [2.49, 1.98, 6.7], "La6": [9.14, 5.05, 5.64], "La7": [5.26, 7.65, 4.38], "La9": [1.75, 8.2, 2.32], "La10": [5.72, 7.8, 12.97], "La12": [2.32, 8.39, 6.72], "La15": [8.3, 9.67, 6.94], "La16": [5.77, 4.0, 5.31], "La18": [10.88, 11.13, 4.19], "La19": [7.03, 4.97, 1.97], "La20": [8.91, 7.75, 3.59], "La21": [11.68, 2.67, 5.45], "La23": [9.43, 2.16, 2.31], "La24": [8.84, 10.6, 10.37], "La25": [4.94, 1.42, 3.2], "La26": [5.83, 1.25, 9.11], "La28": [4.27, 5.02, 8.14], "La30": [2.11, 11.09, 3.72], "La32": [6.53, 4.65, 10.9], "La33": [4.23, 11.21, -0.3], "La34": [5.31, 8.46, 8.97], "La38": [2.69, 2.52, 10.25], "La41": [11.45, 7.99, 6.16], "La42": [2.28, 5.3, 4.5], "O43": [13.69, 0.85, 9.44], "O45": [8.89, 0.22, 3.55], "O46": [5.77, 0.36, 1.36], "O47": [4.68, 2.77, 7.0], "O48": [10.27, 0.77, 6.28], "O49": [3.97, 12.41, 10.29], "O50": [3.86, 10.05, 7.9], "O51": [10.38, 9.62, 8.27], "O52": [6.74, 8.4, 2.69], "O53": [6.88, 2.78, 3.65], "O56": [4.54, 5.98, 11.86], "O57": [6.79, -0.11, 10.83], "O59": [7.01, 11.84, 7.1], "O60": [11.46, 1.28, 3.35], "O63": [2.65, 1.0, 2.29], "O64": [1.36, 7.4, 4.49], "O67": [9.2, 7.11, 6.75], "O68": [1.05, 1.12, 4.89], "O69": [2.58, 3.35, 12.31], "O70": [7.64, 8.93, 9.09], "O71": [3.76, 6.63, 2.58], "O72": [4.2, 5.87, 5.78], "O75": [2.27, 3.89, 8.46], "O78": [0.08, 12.19, -1.01], "O79": [4.75, 3.41, 9.85], "O80": [6.21, 6.17, 9.05], "O83": [3.77, 3.47, 3.88], "O84": [7.1, 5.85, 4.32], "O88": [5.32, 3.71, 0.77], "O90": [0.98, 6.57, 0.91], "O92": [10.11, 3.77, 3.95], "O94": [6.28, -0.21, 4.31], "O96": [3.26, 7.13, 8.63], "O98": [12.49, -1.7, 6.06], "O99": [9.64, 9.38, 5.08], "O100": [1.0, 3.78, 2.86], "O101": [6.23, 8.85, 6.2], "O102": [10.66, 4.07, 7.19], "O103": [12.67, 10.16, 2.85], "O104": [10.84, 6.55, 4.3], "O105": [3.63, 0.54, 5.07], "Co106": [2.16, 2.31, 3.69]}}, {"charge": "+1", "unpaired_electrons": 2, "carriers": "on or beside the defect", "lowest_of_the_charges_tried_at_fermi_levels": "above 3.10 eV and below 3.73 eV", "formation_energy_in_r2scan_ev": 0.11, "correction_included_in_hse06_ev": 0.18, "bonds_of_the_added_Co": "O at 1.89, O at 1.91, O at 2.18 Å", "atoms_with_most_spin": [{"atom": "Co106", "spin": 1.91}], "unpaired_electrons_tried_in_either_method": [0, 2, 4], "starts": {"HSE06": 2, "r²SCAN": 18}, "largest_force_ev_per_angstrom": 0.02, "relaxed_positions_of_atoms_that_moved_over_0.15_angstrom": {"La1": [11.63, 5.21, 2.58], "La3": [0.8, 1.45, 0.79], "La8": [2.25, 6.64, 10.82], "La16": [5.85, 4.22, 5.23], "La18": [10.85, 11.0, 4.06], "La19": [7.03, 4.99, 1.92], "La20": [8.84, 7.71, 3.68], "La21": [11.87, 2.52, 5.45], "La23": [9.57, 2.13, 2.24], "La25": [4.92, 1.55, 3.3], "La29": [11.52, 9.94, 0.82], "La30": [2.03, 11.21, 3.85], "La34": [5.33, 8.7, 9.08], "La42": [2.42, 5.09, 4.75], "O43": [13.8, 1.09, 9.77], "O47": [4.05, 3.56, 6.47], "O48": [10.18, 0.51, 6.19], "O49": [3.75, 12.49, 10.82], "O50": [4.34, 10.83, 8.25], "O51": [10.5, 9.36, 8.09], "O53": [6.94, 2.87, 3.65], "O54": [9.27, 6.2, 1.66], "O58": [13.49, 3.66, 6.96], "O60": [11.73, 1.18, 3.41], "O63": [2.73, 0.91, 2.3], "O64": [1.45, 7.23, 4.52], "O65": [9.18, 3.38, 13.1], "O66": [13.62, 8.78, 11.56], "O67": [9.24, 6.93, 6.67], "O68": [0.86, 0.78, 5.53], "O69": [2.56, 3.35, 12.46], "O73": [7.69, 3.37, 6.54], "O75": [2.25, 4.59, 9.0], "O78": [-0.06, 11.89, -1.02], "O83": [3.98, 3.8, 3.49], "O85": [11.24, 2.7, 0.77], "O88": [5.34, 3.77, 0.61], "O90": [0.94, 6.7, 0.85], "O92": [10.25, 3.64, 3.94], "O93": [3.75, 9.32, -1.24], "O97": [12.41, 6.01, 11.02], "O99": [9.62, 9.33, 5.12], "O100": [1.01, 4.07, 3.06], "O101": [6.38, 9.03, 6.06], "O103": [12.81, 10.16, 2.81], "O105": [3.66, 0.64, 5.17], "Co106": [2.22, 2.59, 3.02]}}, {"charge": "0", "unpaired_electrons": 1, "carriers": "on or beside the defect", "lowest_of_the_charges_tried_at_fermi_levels": "above 3.73 eV", "formation_energy_in_r2scan_ev": 2.78, "bonds_of_the_added_Co": "O at 1.84, O at 1.85, La at 2.58, La at 2.99 Å", "atoms_with_most_spin": [{"atom": "Co106", "spin": 1.08}], "other_minima": [{"uncorrected_energy_over_this_in_hse06_ev": 0.06, "unpaired_electrons": 1}], "unpaired_electrons_tried_in_either_method": [1, 3], "starts": {"HSE06": 3, "r²SCAN": 15}, "largest_force_ev_per_angstrom": 0.009, "relaxed_positions_of_atoms_that_moved_over_0.15_angstrom": {"La1": [11.64, 5.25, 2.45], "La3": [0.69, 1.57, 0.81], "La23": [9.44, 2.15, 2.29], "La25": [4.84, 1.69, 3.38], "La30": [2.01, 11.24, 3.85], "La34": [5.31, 8.66, 9.13], "O45": [8.89, 0.22, 3.51], "O50": [4.31, 10.72, 8.28], "O60": [11.59, 1.1, 3.37], "O63": [2.81, 0.87, 2.21], "O68": [0.77, 0.8, 5.53], "O78": [-0.08, 11.95, -1.01], "O83": [4.7, 4.22, 3.39], "O85": [11.12, 2.78, 0.78], "O90": [1.01, 6.75, 0.88], "O92": [10.41, 3.67, 3.85], "O93": [3.7, 9.35, -1.22], "O100": [1.21, 4.1, 2.9], "O101": [6.4, 9.07, 6.0], "O103": [12.75, 10.11, 2.83], "O105": [3.59, 0.65, 5.21], "Co106": [2.12, 2.51, 2.73]}}]}